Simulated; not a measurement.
{"formula": "InN", "space_group": "P6_3mc", "property": "the optical frequencies, with the atoms that move in each", "method": {"name": "lattice dynamics at Γ, starting from the crystal as relaxed in AM05", "program": "VASP 6.6.1", "run_in": "AM05", "as_run": ["VASP calculated the vibrations at Γ from displacements in AM05, for the relaxed crystal."], "in_general": "The harmonic frequencies at the zone centre of the primitive cell are calculated in the ground state's own method and magnetic order, for a metal or an insulator. They leave out the longitudinal shift, anharmonicity and the rest of the zone, so they can't show that a crystal is stable. Against 15 or more crystals' measurements, r²SCAN's and HSE06's highest frequency was typically 2 or 3% off, more if soft. Our DFT code gives the force constants, or VASP the forces on displaced atoms, from which our own scripts take them. The scripts impose the crystal's symmetry and the acoustic sum rule, and find the modes."}, "notes": ["VASP calculated the vibrations at Γ from displacements in AM05, for the relaxed crystal."], "structure": {"cell": {"a": 3.538, "c": 5.713}, "sites": [["In", "2b", "1/3", "2/3", 0], ["N", "2b", "1/3", "2/3", 0.379]], "relaxed_in": "AM05", "starting_structure": "a measured one from the Crystallography Open Database"}, "values": {"lowest_optical_vibration_at_Γ_in_cm⁻¹": 85, "highest_vibration_at_Γ_without_the_longitudinal_shift_in_cm⁻¹": 560}, "notes_on_the_results": {"notes": ["Optical vibrations at Γ in cm⁻¹, each with the element that has the largest share of its kinetic energy: 85 (×2, 92% In), 218 (99% In), 435 (89% N), 461 (×2, 89% N), 475 (×2, 92% N), 560 (99% N).", "Each element's frequency in cm⁻¹, if one of its atoms moved in every primitive cell, all in step, with the other atoms held, as a root mean square over sites and directions: In 166 and N 461. That leaves out the forces between an atom and its own copies, the nearest 3.5 Å away, so an atom that moved alone could be far faster. The root mean square of all the frequencies at Γ, with the three acoustic ones as zero, is 346 cm⁻¹."]}, "run_times": {"this_calculation": ["VASP, AM05 forces in one displaced cell for Γ phonons, 4 runs (4 atoms, 4,332 k-points): 4.2 to 9.4 min each on 16 vCPUs (AMD EPYC), summing to 23 min."]}}